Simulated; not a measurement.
{"formula": "CaAg(SeO4)2", "space_group": "C2/m", "property": "relaxed structure and formation energy", "method": {"name": "r²SCAN", "program": "dft", "known_error": "On oxides and halides in our tests, it missed measured formation enthalpies by 0.07 eV per atom and volumes by 1% on average. Its competing phases and elements may have used any of our builds. Put on one zero, their energies agreed within 0.13 meV per atom in nine of ten, but about one magnetic run in fifty ended in another state."}, "notes": ["A learned potential took the relaxation's first steps, and DFT finished it. No distortion of lower symmetry was looked for, except any that an order of spins or orbitals brings, so the crystal may be unstable against one.", "The hull is built from a list of measured and predicted phases of these elements, in the same method. Most of those were relaxed by a learned potential and then loosely by DFT, which in a few left the potential's cell as it was.", "In our tests the cohesive energies of 22 transition metals missed by 0.4 eV per atom on average, and a compound carries its elements' errors in proportion.", "A label such as O1 counts that element's sites, in the structure's order.", "Through its 6 O, Ag shares edges with 2 Ca, and corners with 6 Se. Through its 6 O, Ca shares edges with 2 Ag, and corners with 6 Se. Through its 4 O, Se shares corners with 3 Ag and 3 Ca.", "The formation energy is relative to fcc Ag, fcc Ca, trigonal Se and O₂ molecules.", "Our list of phases has no other structure of this formula, so none was compared.", "Its gap is called direct or indirect in the zone of the magnetic cell, which is twice as large as the crystal's primitive cell and folds its bands.", "r²SCAN can choose the wrong magnetic order, or give one to a crystal that really has none."], "caution": "Some of these results are doubtful; see the notes after them.", "values": {"formation_energy_eV_per_atom": -1.121, "energy_above_hull_meV_per_atom": 34, "cohesive_energy_eV_per_atom": 3.85, "band_gap_eV": 0.69, "gap_is_direct": false, "least_direct_gap_eV": 0.78, "density_g_per_cm3": 4.06, "volume_Å3_per_atom": 14.79, "magnetic_order": "antiferromagnetic", "kind_of_order_is_decided_in_this_method": true, "net_moment_μB_per_formula_unit": 0.0, "dimensions_of_bonding": 3, "is_polar": false, "nearest_neighbours_Å": {"Se–O": 1.63, "Ag–O": 2.1, "Ca–O": 2.3}, "neighbours": {"Ag": "6 O (2 at 2.10 and 4 at 2.41 Å, the nearest two 180° apart) [AgO₆ octahedron, uneven bonds, angles 78 to 102°]", "Ca": "6 O (2 at 2.30 and 4 at 2.39 Å) [CaO₆ octahedron, angles 79 to 101°]", "Se": "4 O (1 at 1.63, 2 at 1.65 and 1 at 1.66 Å) [SeO₄ tetrahedron, angles 108 to 115°]", "O1": "1 Se at 1.66 Å and 1 Ag at 2.10 Å (Se–O–Ag 128°)", "O2": "1 Se at 1.63 Å and 1 Ca at 2.30 Å", "O3": "1 Se at 1.65 Å, 1 Ca at 2.39 Å and 1 Ag at 2.41 Å"}, "shortest_distances_of_other_pairs_Å": {"Ag–Ca": 3.68}, "lowest_mixture_of_other_formulas": [{"formula": "CaSeO4", "space_group": "Cmce", "share_of_atoms": 0.5, "formation_energy_eV_per_atom": -1.815, "structure_is_from": "the Materials Project"}, {"formula": "Ag2SeO4", "space_group": "Fddd", "share_of_atoms": 0.292, "formation_energy_eV_per_atom": -0.54, "structure_is_from": "the Materials Project"}, {"formula": "SeO2", "space_group": "P4_2/mbc", "share_of_atoms": 0.125, "formation_energy_eV_per_atom": -0.705, "structure_is_from": "the Materials Project"}, {"formula": "O2", "space_group": "C2/m", "share_of_atoms": 0.083, "formation_energy_eV_per_atom": -0.028, "structure_is_from": "the Materials Project"}], "energy_above_that_mixture_meV_per_atom": 34}, "structure": {"cell": {"a": 8.411, "b": 5.752, "c": 7.362, "beta": 94.75}, "sites": [["Ag", "2a", 0, 0, 0], ["Ca", "2c", 0, 0, 0.5], ["Se", "4i", 0.3591, 0, 0.2421], ["O", "4i", 0.25, 0, 0.0441], ["O", "4i", 0.2587, 0, 0.4216], ["O", "8j", 0.0273, 0.2648, 0.7505]], "relaxed_in": "r²SCAN", "before_relaxation": {"source": "a calculated one, made by putting other elements into a structure from the Materials Project or the Crystallography Open Database and relaxing it with the learned potential PET-OMat", "space_group": "C2/m", "cell": {"a": 8.744, "b": 5.826, "c": 7.481, "beta": 94.89}, "sites": [["Ag", "2a", 0, 0, 0], ["Ca", "2c", 0, 0, 0.5], ["Se", "4i", 0.3501, 0, 0.2449], ["O", "4i", 0.2421, 0, 0.0466], ["O", "4i", 0.2506, 0, 0.4231], ["O", "8j", 0.0375, 0.2645, 0.7486]]}}, "notes_on_the_results": {"notes": ["Without a U, the gap in r²SCAN of a compound with moments on an open d shell can be several times too narrow."]}, "run_times": {"relaxation_and_ground_state": ["The learned potential PET-MAD, first guess at the structure, which DFT may not use (12 atoms): 10 s on 4 vCPUs (AMD EPYC).", "r²SCAN single point, 6 runs (12 atoms): from 10 s (64 k-points, spin-polarised) to 15 s (100 k-points, spin-polarised, light settings) on 4 vCPUs (AMD EPYC), summing to 73 s.", "r²SCAN single point, 8 runs (spin-polarised): from 8 s (24 atoms, 54 k-points, light settings) to 25 s (24 atoms, 128 k-points) on 16 vCPUs (AMD EPYC), summing to 1.8 min.", "r²SCAN relaxation (12 atoms, 100 k-points, spin-polarised, 7 steps): 16 s on 16 vCPUs (AMD EPYC).", "r²SCAN single point with band energies, 3 runs (24 atoms, 128 k-points, spin-polarised): from 43 s (bands at 54 k-points) to 77 s (bands at 233 k-points) on 16 vCPUs (AMD EPYC), summing to 2.8 min.", "Together these used 83 vCPU-minutes."]}}